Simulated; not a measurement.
{"formula": "BiSc3S6", "space_group": "P2_1/m", "property": "dielectric response", "method": {"name": "r²SCAN perturbation theory, at 0 K", "program": "dft", "known_error": "In our tests of r²SCAN on salts of Pb or Bi, without spin–orbit coupling, the static permittivity was typically 17% from the measured one and up to 68% (12 crystals), and no electronic permittivity under 10 was compared with a measurement."}, "notes": ["The indices and the reflectance, at normal incidence, hold well below the gap and above the vibrations, and the polarisability is by Clausius and Mossotti's relation. A single permittivity is a mean over directions, and the single index and the reflectance follow from the mean electronic permittivity. The principal indices are listed lowest first, and the birefringence is their spread.", "Tensors have x along a and y in the plane of a and b, and a Born tensor is that of the atom at its site's listed position, with a row for each direction of the field. An element's sites are numbered in the structure's order.", "The listed frequencies are harmonic, at Γ and transverse, with each degenerate set given once. Stability away from Γ wasn't calculated.", "The remaining notes are on the crystal's structure and ground state.", "Without spin–orbit coupling, the gap in r²SCAN of a compound of Pb, Bi or Po can be far wider than the real one, as it is in PbTe and Bi₂Te₃.", "With spin–orbit coupling a gap in r²SCAN is usually too narrow, so it needn't be nearer the real one than the gap without."], "values": {"static_permittivity": 44.0, "electronic_permittivity": 9.18, "ionic_permittivity": 34.9, "refractive_index": 3.03, "principal_refractive_indices": [2.928, 3.066, 3.092], "birefringence": 0.163, "reflectance_below_the_gap": 0.254, "electronic_polarisability_Å3_per_formula_unit": 36.7, "static_permittivity_tensor": [[30.0, 0, -7.8], [0, 66.3, 0], [-7.8, 0, 35.8]], "electronic_permittivity_tensor": [[8.87, 0, -0.45], [0, 9.4, 0], [-0.45, 0, 9.27]], "born_charges_e": [{"site": "Bi", "mean": 5.57, "tensor": [[5.08, 0, -0.99], [0, 5.9, 0], [-1.13, 0, 5.71]]}, {"site": "Sc1", "mean": 4.2, "tensor": [[3.99, 0, -0.69], [0, 4.6, 0], [-0.01, 0, 4.0]]}, {"site": "Sc2", "mean": 4.19, "tensor": [[3.14, 0, 0.52], [0, 4.59, 0], [0.27, 0, 4.86]]}, {"site": "Sc3", "mean": 3.87, "tensor": [[4.22, 0, 0.1], [0, 3.94, 0], [0.35, 0, 3.46]]}, {"site": "S1", "mean": -2.99, "tensor": [[-2.54, 0, 0.18], [0, -3.8, 0], [-0.22, 0, -2.64]]}, {"site": "S2", "mean": -2.92, "tensor": [[-3.64, 0, 0], [0, -2.43, 0], [0.03, 0, -2.69]]}, {"site": "S3", "mean": -2.55, "tensor": [[-2.74, 0, 0.53], [0, -2.61, 0], [0.32, 0, -2.3]]}, {"site": "S4", "mean": -3.21, "tensor": [[-3.21, 0, -0.7], [0, -3.82, 0], [-0.39, 0, -2.59]]}, {"site": "S5", "mean": -2.92, "tensor": [[-2.38, 0, 0.7], [0, -2.57, 0], [0.71, 0, -3.81]]}, {"site": "S6", "mean": -3.25, "tensor": [[-1.94, 0, 0.34], [0, -3.81, 0], [0.08, 0, -3.99]]}], "infrared_active_frequencies_cm-1": [32, 58, 69, 81, 99, 130, 131, 161, 169, 177, 193, 208, 215, 226, 226, 233, 238, 242, 246, 260, 265, 272, 284, 314, 322, 339, 347], "permittivity_that_each_adds": [10.9, 5.42, 1.91, 1.23, 0.02, 1.04, 0.21, 1.24, 3.64, 1.64, 0.14, 1.48, 0.87, 0.0, 0.12, 0.22, 0.75, 0.83, 0.93, 0.62, 0.42, 0.56, 0.04, 0.16, 0.18, 0.18, 0.1], "other_optical_frequencies_cm-1": [30, 50, 88, 99, 115, 116, 119, 126, 144, 177, 184, 195, 202, 213, 215, 223, 231, 237, 238, 248, 254, 257, 261, 278, 283, 304, 309, 317, 351, 355], "highest_polar_longitudinal_frequency_cm-1": 385}, "structure": {"cell": {"a": 10.748, "b": 3.813, "c": 10.882, "beta": 109.63}, "sites": [["Bi", "2e", 0.0355, 0.25, 0.1917], ["Sc", "2e", 0.1607, 0.25, 0.5858], ["Sc", "2e", 0.4416, 0.25, 0.337], ["Sc", "2e", 0.6693, 0.25, 0.9953], ["S", "2e", 0.1223, 0.25, 0.97], ["S", "2e", 0.3911, 0.25, 0.5576], ["S", "2e", 0.4801, 0.25, 0.1144], ["S", "2e", 0.7215, 0.25, 0.7715], ["S", "2e", 0.7976, 0.25, 0.247], ["S", "2e", 0.9197, 0.25, 0.5837]], "relaxed_in": "r²SCAN", "starting_structure": "a calculated one from the Alexandria database"}, "ground_state": {"method": "r²SCAN", "program": "dft", "energy_above_hull_meV_per_atom": 47, "magnetic_order": "none"}, "notes_on_the_results": {"notes": ["Of the 34.9 that the ions add to the mean permittivity, 10.9 comes from the vibration at 32 cm⁻¹ (kinetic energy 54% Bi, 24% S and 22% Sc), 5.42 from that at 58 cm⁻¹ (52% Bi, 25% S and 22% Sc) and 3.64 from that at 169 cm⁻¹ (85% S and 14% Sc). The polar vibrations' mean frequency, weighted by what each adds and taken over inverse squares, is 51 cm⁻¹.", "The lowest optical vibration's kinetic energy is 98% Bi, and the highest one's 74% S and 25% Sc.", "The structure's symmetry forbids piezoelectricity."]}, "run_times": {"this_property": ["r²SCAN DFPT Γ-point phonons, permittivity and Born charges with their ground state (20 atoms, 40 k-points, further k-points of its own for the field's response): 72 s on 16 vCPUs (AMD EPYC).", "r²SCAN DFPT Γ-point phonons with their ground state (20 atoms, 144 k-points): 2.4 min on 16 vCPUs (AMD EPYC).", "Together these used 57 vCPU-minutes."]}}